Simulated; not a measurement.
{"formula": "LaInGa2", "space_group": "P4/mmm", "property": "relaxed structure and formation energy", "method": {"name": "r²SCAN", "program": "dft", "known_error": "On alloys and other crystals with few anions or none in our tests, it missed measured formation enthalpies by 0.05 eV per atom and volumes by 1.5% on average. Its competing phases and elements may have used any of our builds. Put on one zero, their energies agreed within 0.13 meV per atom in nine of ten, but about one magnetic run in fifty ended in another state."}, "notes": ["A learned potential took the relaxation's first steps, and DFT finished it. No distortion of lower symmetry was looked for, except any that an order of spins or orbitals brings, so the crystal may be unstable against one.", "The hull is built from a list of measured and predicted phases of these elements, in the same method. Most of those were relaxed by a learned potential and then loosely by DFT, which in a few left the potential's cell as it was.", "The states at the Fermi level are averaged over about 0.1 eV.", "The formation energy is relative to double hcp La, tetragonal In and α-Ga.", "Our list of phases has no other structure of this formula, so none was compared."], "structure": {"cell": {"a": 4.646, "c": 4.394}, "sites": [["La", "1a", 0, 0, 0], ["In", "1c", 0.5, 0.5, 0], ["Ga", "2e", 0, 0.5, 0.5]], "relaxed_in": "r²SCAN", "before_relaxation": {"source": "a calculated one from the Alexandria database", "space_group": "P4/mmm", "cell": {"a": 4.653, "c": 4.44}, "sites": [["La", "1a", 0, 0, 0], ["In", "1c", 0.5, 0.5, 0], ["Ga", "2e", 0, 0.5, 0.5]]}}, "values": {"formation_energy_eV_per_atom": -0.496, "energy_above_hull_meV_per_atom": 158, "cohesive_energy_eV_per_atom": 3.5, "band_gap_eV": 0.0, "states_at_fermi_level_per_eV_per_atom": 0.47, "unenhanced_sommerfeld_coefficient_mJ_per_K2_per_mol_of_atoms": 1.12, "density_g_per_cm3": 6.88, "volume_Å3_per_atom": 23.71, "magnetic_order": "none", "dimensions_of_bonding": 3, "is_polar": false, "nearest_neighbours_Å": {"In–Ga": 3.2, "La–Ga": 3.2}, "neighbours": {"La": "8 Ga at 3.20 Å and 4 In at 3.29 Å [cuboctahedron]", "In": "8 Ga at 3.20 Å and 4 La at 3.29 Å [cuboctahedron]", "Ga": "4 La at 3.20 Å, 4 In at 3.20 Å and 4 Ga at 3.29 Å [cuboctahedron]"}, "lowest_mixture_of_other_formulas": [{"formula": "LaGa3", "space_group": "C2/m", "share_of_atoms": 0.667, "formation_energy_eV_per_atom": -0.682, "structure_is_by_analogy": true}, {"formula": "LaIn3", "space_group": "P6_3/mmc", "share_of_atoms": 0.333, "formation_energy_eV_per_atom": -0.598, "structure_is_by_analogy": true}], "energy_above_that_mixture_meV_per_atom": 158}, "notes_on_the_results": {"notes": ["No lower state came from starting with parallel or opposed spins."]}, "run_times": {"relaxation_and_ground_state": ["The learned potential PET-MAD, first guess at the structure, which DFT may not use (4 atoms): 11 s on 4 vCPUs (AMD EPYC).", "r²SCAN single point, 11 runs: from 6 s (4 atoms, 5×5×5 k-mesh, spin-polarised) to 19 s (8 atoms, 160 k-points, spin-polarised, light settings) on 4 vCPUs, summing to 2.0 min.", "r²SCAN relaxation (4 atoms, 384 k-points, 5 steps): 12 s on 4 vCPUs (AMD EPYC).", "r²SCAN relaxation (4 atoms, 2,156 k-points, 4 steps): 10 s on 16 vCPUs (AMD EPYC).", "r²SCAN single point with band energies (4 atoms, 432 k-points, bands at 228 k-points): 7 s on 4 vCPUs (AMD EPYC).", "Together these used 13 vCPU-minutes."]}}